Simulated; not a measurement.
{"formula": "Ag2ZrIn", "space_group": "Fm-3m", "property": "optical response and colour of a metal", "method": {"name": "r²SCAN", "program": "dft", "known_error": "In our tests on 21 metals, its reflectance near 633 nm missed the measured one by 4 percentage points in the median, but by 19 to 28 in copper, TiN and AuAl₂, and in an earlier test by 38 in VN."}, "notes": ["The spectrum is that of independent particles, without local fields or spin–orbit coupling. The free electrons' damping isn't calculated, but taken as 0.1 eV. The transitions between bands are smeared by 0.1 eV, and their lifetimes, which would smooth peaks and dips, are left out.", "A reflectance is a flat surface's at normal incidence, and the colour is that of its mirror reflection in daylight. They and ε are means over polarisations. The film is free-standing and has that mean ε, and the sunlight is AM1.5G. The sphere is far smaller than the wavelength, and a value for a range is a mean over photon energy. The dip is the lowest clear local minimum from 390 to 750 nm, and its place is only rough.", "r²SCAN puts the filled d bands of Ag too high, so any transitions from them begin too low, in a true metal by some tenths of an eV.", "The lowest plasmon is taken as the first energy at which ε₁ rises through zero with an ε₂ under 2, or under 5 if that zero is sharp. The strongest peak of energy loss can lie far higher. Over 8 eV ε₁ often grazes zero, so the plasmon can be many eV wide, and another zero could have counted. Its energy hasn't been tested against measurement."], "structure": {"cell": {"a": 6.758}, "sites": [["Ag", "8c", 0.25, 0.25, 0.25], ["Zr", "4a", 0, 0, 0], ["In", "4b", 0.5, 0.5, 0.5]], "relaxed_in": "r²SCAN", "starting_structure": "a calculated one from the Alexandria database"}, "values": {"unscreened_plasma_energy_of_free_electrons_eV": 4.81, "lowest_plasmon_eV": 12.19, "interband_onset_eV": 0.4, "reflectance_percent": {"450 nm": 41, "550 nm": 43, "633 nm": 45, "650 nm": 47}, "permittivity_at_633_nm": {"ε1": 2.4, "ε2": 14}, "dip_in_reflectance": {"wavelength_nm": 440, "reflectance_percent": 39}, "interband_ε2": {"0.5 eV": 2.4, "0.75 eV": 7.7, "1 eV": 13, "1.25 eV": 16, "1.5 eV": 18, "2 eV": 13, "3 eV": 13, "5 eV": 12}, "colour_CIELAB": {"L*": 72, "a*": -4, "b*": 0, "C*": 4}, "sunlight_absorbed_by_an_opaque_piece_percent": 51, "daylight_through_a_10_nm_film_percent": 30, "absorption_of_a_small_sphere_in_water_um2_per_um3": {"400 to 700 nm": 14, "700 to 1350 nm": 6.5}, "mean_interband_ε2_from_800_to_2500_nm": 12}, "ground_state": {"method": "r²SCAN", "program": "dft", "energy_above_hull_meV_per_atom": 60, "magnetic_order": "none"}, "notes_on_the_results": {"notes": ["The mean ε₁ first rises through zero at 0.94 eV, but with an ε₂ of 15 that is too damped to count as a plasmon. The lowest zero that is sharp, or has little loss, is the plasmon at 12.19 eV.", "Up to 8 eV, the mean ε₂ of the transitions between bands has local peaks of 19 at 1.6 eV, 17 at 2.4 eV, 17 at 3.3 eV and 6.2 at 6.5 eV. It first reaches 1 at 0.40 eV. A clear window, in which it stays under 1 just above the plasmon, is looked for only where the plasmon lies under 5 eV.", "Between 0.5 and 5 eV, a small sphere of it in water absorbs with its most prominent peak at 4.08 eV, where its cross-section for each volume is 38 μm² per μm³ and ε is −0.58 + 11i. The sphere's plasmon needs ε₁ near −3.5 and a small ε₂."]}, "run_times": {"this_property": ["r²SCAN single point with independent-particle optics (4 atoms, 9×9×9 k-mesh, 60 bands, k·p interpolation between the k-points): 19 s on 4 vCPUs (AMD EPYC)."]}}